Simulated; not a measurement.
{"formula": "As2O5", "space_group": "P2_12_12_1", "property": "orbital make-up of the electronic states", "method": {"name": "r²SCAN, with Löwdin's projections of the states", "program": "our DFT code", "known_error": "In our tests on 61 crystals, our DFT code and VASP agreed within 0.05 eV on a centre and 1 point on a share nine times in ten, but another choice of orbitals often changes a share by 10 to 60% of itself, and typically moves a centre by 0.1 eV, or by 0.3 for an early metal's d and 0.7 for a metal's p."}, "notes": ["Our DFT code projects the states on free atoms' orbitals, made orthogonal by Löwdin's method, and our own script averages over energy, so counts and shares are approximate.", "A shell's centre is the mean energy of the middle 80% of its filled states, over all its element's atoms, and its marks are the means around their 10% and 90% points. Its count includes its share of the bonds, so a formally empty shell has one too.", "What a shell has below the lowest energy that is counted, as in the 2s bands of N, O and F, is left out, so its count can be short.", "Energies are from the valence-band top, and states are counted down to −12 eV, or −17 for As 4s. A shell may have gaps between its marks, so its centre is a mean and needn't be a level. Weight in a distant band can pull a mark far out, and the centre too.", "The shares of the highest filled and the lowest empty state are means over any states that are degenerate with them. Those within 0.3 eV can differ, since a flatter band nearby can outweigh that state.", "The rest of the states lies in shells that aren't named, such as most elements' outer s, or in no orbital, as between the atoms.", "The remaining notes are on the crystal's structure and ground state.", "The gap in r²SCAN is typically 20 to 30% too narrow, by our tests."], "structure": {"cell": {"a": 4.643, "b": 8.49, "c": 8.692}, "sites": [["As", "4a", 0.1156, 0.0326, 0.284], ["As", "4a", 0.1221, 0.6528, 0.902], ["O", "4a", 0.0492, 0.0049, 0.4748], ["O", "4a", 0.0965, 0.3161, 0.5408], ["O", "4a", 0.1392, 0.1088, 0.7538], ["O", "4a", 0.1755, 0.52, 0.3306], ["O", "4a", 0.2109, 0.2233, 0.2525]], "relaxed_in": "r²SCAN", "starting_structure": "a measured one from the Crystallography Open Database"}, "values": {"filled_shells": {"As 4s": {"electrons_per_atom": 0.6, "centre_eV": -10.1, "lower_mark_eV": -12.2, "upper_mark_eV": -5.7}, "As 4p": {"electrons_per_atom": 1.2, "centre_eV": -5.98, "lower_mark_eV": -9.1, "upper_mark_eV": -3.1}, "O 2p": {"electrons_per_atom": 4.9, "centre_eV": -2.88, "lower_mark_eV": -7.4, "upper_mark_eV": -0.8}}, "shares_within_0.3_eV_of_the_valence_band_top_percent": {"O 2p": 98, "As 4p": 1, "the rest": 1}, "shares_within_0.3_eV_of_the_conduction_band_bottom_percent": {"As 4s": 45, "O 2p": 36, "As 4p": 2, "the rest": 17}, "shares_of_the_highest_filled_state_percent": {"O 2p": 98, "the rest": 1}, "shares_of_the_lowest_empty_state_percent": {"As 4s": 46, "O 2p": 35, "As 4p": 1, "the rest": 17}}, "ground_state": {"method": "r²SCAN", "program": "our DFT code", "energy_above_hull_meV_per_atom": 0, "magnetic_order": "none"}, "run_times": {"this_property": ["Our DFT code, r²SCAN single point with density of states (28 atoms, 54 k-points, 588-point k-mesh for the density of states): 72 s on 16 vCPUs (AMD EPYC)."]}}